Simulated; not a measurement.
{"formula": "La3Hf2N6", "space_group": "I4/mmm", "property": "magnetic ground state among collinear orders", "method": {"name": "r²SCAN", "program": "dft", "known_error": "On metals with no moment on V to Ni or in an f shell in our tests, it told rightly whether a magnet has a net moment or is an antiferromagnet in 4 of 7, gave moments to 7 of 18 that have no magnetic order, and made weak magnets' moments several times too large. Its competing phases and elements may have used any of our builds. Put on one zero, their energies agreed within 0.13 meV per atom in nine of ten, but about one magnetic run in fifty ended in another state."}, "notes": ["The moments are spins alone, and a site's is that within a sphere whose radius is about 0.4 of its atom's shortest bond.", "A label such as N2 counts that element's sites, in the structure's order.", "The values with spin–orbit coupling rest on a further run, with no atom moved and the spins started along c. All the others leave it out."], "caution": "Some of these results are doubtful; see the notes after them.", "structure": {"cell": {"a": 4.13, "c": 20.652}, "sites": [["La", "2a", 0, 0, 0], ["La", "4e", 0, 0, 0.1852], ["Hf", "4e", 0, 0, 0.3979], ["N", "4e", 0, 0, 0.2992], ["N", "8g", 0, 0.5, 0.0807]], "relaxed_in": "r²SCAN", "starting_structure": "a calculated one from the Alexandria database"}, "values": {"magnetic_order": "ferromagnetic", "kind_of_order_is_decided_in_this_method": false, "net_moment_μB_per_formula_unit": 0.99, "magnetisation_T": 0.066, "site_moments_μB": {"N2": 0.23}, "spin_polarisation_at_fermi_level_percent": -87, "with_spin_orbit": {"sizes_of_spin_moments_μB": {"N": {"from": 0.01, "to": 0.23}}, "net_spin_moment_μB_per_formula_unit": 1.0}, "without_it_on_the_same_k_points": {"sizes_of_spin_moments_μB": {"N": {"from": 0.01, "to": 0.23}}, "net_spin_moment_μB_per_formula_unit": 1.0}, "list_of_orders": [{"order": "parallel spins", "energy_meV_per_magnetic_atom": 0}, {"order": "spins opposed in none of the N2–N2 pairs at 3.33 Å and all at 6.99 Å", "energy_meV_per_magnetic_atom": 0.0}, {"order": "spins opposed in all of the N2–N2 pairs at 3.33 Å and none at 6.99 Å", "energy_meV_per_magnetic_atom": 1.5}, {"order": "spins opposed in all of the N2–N2 pairs at 3.33 Å and all at 6.99 Å", "energy_meV_per_magnetic_atom": 3.0}]}, "ground_state": {"method": "r²SCAN", "program": "dft", "energy_above_hull_meV_per_atom": 81}, "notes_on_the_results": {"notes": ["By their coarse meshes of k-points, the list's energies can be several meV off.", "The polarisation is averaged over about 0.1 eV, and is negative since it favours the minority spin.", "The magnetic order is undecided, since the lowest states are too close to rank with confidence. One of them has opposed spins and no net moment, and the values are for another. DFT often gives a metal weak moments that the real one lacks, so this one's may not be real.", "This is the lowest state found from 14 collinear starts. The list's distances and energies, per magnetic atom, are from rougher runs with fewer k-points, on the structure relaxed from parallel spins. With the full k-points, and relaxed only where that promised a gain, the best other state lies 0.1 meV per magnetic atom higher. The list leaves out the state without moments, which lies at +5.5. The atoms that count as magnetic here are 2/3 of the N.", "The majority spin has a gap of 1.19 eV, with the Fermi level within 0.05 eV of its lower edge."]}}